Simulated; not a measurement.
{"formula": "Cr5P3", "space_group": "P6_3/mcm", "property": "electric field gradients and quadrupole couplings", "method": {"name": "r²SCAN", "program": "dft", "known_error": "In our tests on 74 crystals, none a known magnet or with a U, 83 quadrupole couplings lay typically 10% from the measured ones, but small ones can be far off, and in four salts with nearly degenerate d orbitals Fe's Mössbauer splittings were mostly 1.6 to 3 times too large."}, "notes": ["The gradients are for atoms at rest. Vzz is the tensor's principal value of largest size. A coupling is the size of eQVzz/h, for the isotope's tabulated quadrupole moment Q (Stone, IAEA, INDC(NDS)-0833, 2021). A site's number counts its element's sites in the structure's order.", "The remaining notes are on the crystal's structure and ground state.", "r²SCAN puts the magnetic metals Cr, Fe and Co too low in energy beside many of their compounds, so one that has been made can seem unstable, most of all where that element is among its competing phases.", "r²SCAN can give a metal moments that are too large, or that the real one lacks, and can choose the wrong order."], "caution": "Some of these results are doubtful; see the notes after them.", "values": {"sites": {"Cr1": {"Vzz_1e21_V_per_m2": 0.98, "asymmetry": 0.82, "Vzz_axis": "towards a neighbouring P", "isotope": "53Cr", "quadrupole_coupling_size_MHz": 3.57, "highest_NQR_line_MHz": 1.97}, "Cr2": {"Vzz_1e21_V_per_m2": -2.92, "asymmetry": 0.9, "Vzz_axis": "at right angles to c (towards a neighbouring P)", "isotope": "53Cr", "quadrupole_coupling_size_MHz": 10.6, "highest_NQR_line_MHz": 5.96}, "P": {"Vzz_1e21_V_per_m2": 4.78, "asymmetry": 0.07}}}, "structure": {"cell": {"a": 6.751, "c": 4.824}, "sites": [["Cr", "4d", "1/3", "2/3", 0], ["Cr", "6g", 0.2511, 0, 0.25], ["P", "6g", 0.6113, 0, 0.25]], "relaxed_in": "r²SCAN", "starting_structure": "a calculated one from the Alexandria database"}, "ground_state": {"method": "r²SCAN", "program": "dft", "energy_above_hull_meV_per_atom": 103, "magnetic_order": "antiferromagnetic"}, "notes_on_the_results": {"notes": ["By Löwdin's projections, Cr1's d orbitals hold 5.42 electrons, and dxy + dx²−y² − (dxz + dyz)/2 − dz² is 0.00, with z along the axis of Vzz; Cr2's d orbitals hold 5.28 electrons, and dxy + dx²−y² − (dxz + dyz)/2 − dz² is −0.11, with z along the axis of Vzz. These counts move charge from anions to cations, so they compare only between sites with like neighbours, and to about 0.03 electron. A positive imbalance makes Vzz more positive, but uneven p orbitals, which aren't counted, often outweigh it.", "At P, a coarser mesh of k-points may change the gradient by up to a quarter, or by 0.04 × 10²¹ V/m² where it is small.", "The gradients are those of the magnetic state, whose order, uneven filling of the orbitals or slight distortion can give a site a gradient or an asymmetry that the structure's symmetry forbids. Where it makes a site's atoms differ, the largest is given. Vzz runs from −2.92 to −2.62 at Cr2 and from +4.19 to +4.78 at P. An NQR line leaves out the hyperfine field of that order, which would split it.", "Where the asymmetry is near 1, Vzz's sign and axis say little.", "The remaining notes are on the crystal's structure and ground state.", "In its magnetic order, a distortion strains the crystal by up to 0.4% and shifts atoms by up to 0.03 Å, which is averaged out in the structure that is given."]}, "run_times": {"this_property": ["r²SCAN single point with electric field gradients, 2 runs (32 atoms, spin-polarised): 55 s (288 k-points) and 1.7 min (140 k-points) on 16 vCPUs.", "r²SCAN single point (32 atoms, 320 k-points, spin-polarised): 2.5 min on 16 vCPUs (Intel Xeon).", "Together these used 81 vCPU-minutes."]}}